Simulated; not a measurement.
{"formula": "Ba2GaTiTe5", "space_group": "Cmc2_1", "property": "effective masses", "method": {"name": "r²SCAN+rVV10 without spin–orbit coupling or phonons, as the bare bands' conductivity masses, averaged over each edge's carriers at 300 K", "program": "The DFT code and BoltzTraP2 26.3.1", "known_error": "We have no test on magnets or on bands as narrow as its holes', whose masses depend strongly on the functional, and whose real carriers often hop as small polarons."}, "notes": ["A carrier's mass is the harmonic mean over directions.", "The distance to the next band is the least at one k-point, among the states within 0.1 eV of the edge.", "The moments are held in their order, which a real crystal may have lost at 300 K. Another order, even of nearly the same energy, can halve or double a heavy mass.", "Values are capped at 50 mₑ. A heavier mass is only rough, and the interpolation's noise can make it far too light.", "The remaining notes are on the crystal's structure and ground state.", "Without a U, the gap in r²SCAN+rVV10 of a compound with moments on an open d shell can be several times too narrow.", "r²SCAN+rVV10 can choose the wrong magnetic order, or give one to a crystal that really has none."], "caution": "Some of these results are doubtful; see the notes after them.", "structure": {"cell": {"a": 4.405, "b": 19.767, "c": 13.873}, "sites": [["Ba", "4a", 0, 0.1243, 0], ["Ba", "4a", 0, 0.1328, 0.3787], ["Ga", "4a", 0, 0.4383, 0.2619], ["Ti", "4a", 0, 0.2089, 0.6699], ["Te", "4a", 0, 0.0535, 0.6516], ["Te", "4a", 0, 0.2964, 0.0412], ["Te", "4a", 0, 0.308, 0.3125], ["Te", "4a", 0, 0.3467, 0.6871], ["Te", "4a", 0, 0.5018, 0.4234]], "relaxed_in": "r²SCAN+rVV10", "starting_structure": "a calculated one from the Alexandria database"}, "values": {"electron_mass_mₑ": 0.43, "electron_masses_by_direction_mₑ": {"along a": 0.23, "along c": 0.43, "along b": 4.2}, "electron_density_of_states_mass_mₑ": 0.5, "effective_density_of_conduction_states_at_300_K_per_cm3": 9e+18, "distance_to_the_next_conduction_band_of_its_spin_eV": 0.02, "hole_mass_mₑ": 3.6, "hole_masses_by_direction_mₑ": {"along a": 1.3, "along c": 32, "along b": "over 50"}, "hole_density_of_states_mass_mₑ": 7.7, "effective_density_of_valence_states_at_300_K_per_cm3": 5.3e+20, "distance_to_the_next_valence_band_of_its_spin_eV": 0.0}, "ground_state": {"method": "r²SCAN+rVV10", "program": "dft", "energy_above_hull_meV_per_atom": 36, "magnetic_order": "antiferromagnetic", "kind_of_order_is_decided_in_this_method": false}, "notes_on_the_results": {"notes": ["Holes: 1.26 mₑ along a, 32.2 along c and 2900 along b, with a harmonic mean of 3.63. Their density-of-states mass, with all bands and valleys, is 7.67 mₑ. At the edge's own wavevector, the next band of its spin lies 0.02 eV lower. Among the states within 0.1 eV of the edge, that vertical distance falls to zero.", "HSE06 puts a band edge in another valley, so the masses may differ from these.", "The gap of these bands, 0.39 eV, is well under HSE06's, 1.13, but HSE06 can overstate the gaps of such compounds, so either may be the nearer.", "The real crystal may be a metal, without these band edges.", "The magnetic cell is twice as large as the crystal's primitive cell. That folds the bands, so the next band can be the same one, brought from another wavevector.", "The remaining notes are on the crystal's structure and ground state.", "The magnetic order is undecided, since the lowest states are too close to rank with confidence."]}, "run_times": {"this_property": ["r²SCAN+rVV10 single point with band energies, 7 runs (36 atoms, 40 k-points, spin-polarised): from 56 s (bands at 1 k-point) to 20 min (bands at 320 k-points) on 16 vCPUs, summing to 59 min.", "BoltzTraP2, band interpolation and Boltzmann transport (36 atoms, 16 bands, 300 irreducible k-points): 9 s on 4 vCPUs (Intel Xeon).", "Together these used 16 vCPU-hours."]}}